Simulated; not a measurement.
{"property": "core-level binding energies and their shifts (XPS)", "surface": "bare GaAs(110)", "species": "Hacac (acetylacetone (enol)), adsorbed whole. 1 of its O is bonded to 1 Ga of the surface. Within the adsorbate 1 O–H bond opened and 1 O–H bond formed.", "structure_from": "r²SCAN+rVV10 in our DFT code relaxed it, after a search with a learned potential. It's the lowest structure found in which the adsorbate stays whole, and its reactions, which may lead lower, weren't searched for. In that functional it lies at -1.09 eV from the clean slab and the free adsorbate.", "series": ["Core levels after adsorption of Hacac on the bare (110) faces of zinc-blende semiconductors, changing the compound"], "slab": "The slab was cut from the bulk crystal, with 5 atomic layers and a bare, relaxed back. The lowest 2 are held. Here its cell has 30 Ga, 30 As, 5 C, 2 O and 8 H in all, on 1.35 nm², which makes 0.74 of the added species per nm².", "definition": "A binding energy is the energy that takes one electron out of that atom's core shell, with the other electrons relaxed and the nuclei held, as in the main line of an X-ray photoelectron spectrum (XPS). It counts from the clean face's vacuum level, with the substrate's own lines held where they are on the clean face, as spectra are aligned in practice. A measured spectrum counts from the sample's Fermi level, and so lies several eV lower, so it's the distances between the lines here, the substrate's included, that compare with one. A shift is this line less the other, so that a positive one is a higher binding energy. Its initial-state part is the change in the depth of the shell's Kohn–Sham level without a hole, and its final-state part is the rest, which is negative where the hole is better screened. Satellites, multiplets and vibrations are left out.", "method": "Plane-wave PAW DFT in VASP 6.6.1, in r²SCAN, HSE06 and PBEsol, all on that one structure, with a cutoff of 450 eV, real-space projectors, Gaussian smearing of 0.05 eV, a shifted 2×2 mesh, and the Coulomb kernel cut off across the vacuum. The PAW files are Ga_d, As_GW, C, O and H. Each energy is the difference of two self-consistent total energies, with and without the hole (ΔSCF). The hole is spherical and has no spin, and the rest of the core is frozen. The runs have no spin. The electron leaves the slab. Our own classical correction turns the thin slab, with a hole in every cell, into a thick solid with one hole. It treats the hole as a charge in a layered dielectric (after Komsa and Pasquarello, Phys. Rev. Lett. 110, 095505, 2013), whose permittivity is the slab's own answer to a field in r²SCAN. With a hole the bands' fillings are held, with few or no empty bands, so VASP's warnings of too few bands and of their order are expected. The energy is minimised until a step gains under 3 meV, or for at most 16 steps (twice, if those still gain over 30), in PBEsol from the ground state's orbitals, and then in each other functional from the last one's. That aims at the state which grows out of the ground state, though where the hole pulls an empty level down, electrons can drift into it. HSE06 took one point of that mesh, plus r²SCAN's change from there to the whole mesh. Charges are Bader's, from critic2, and count the hole's own. They're only a rough guide to a shift, since a hole makes its atom's basin swell, and the border between two atoms of one element moves easily. So a species' gain of Bader electrons overstates what the hole draws from the slab, most of all where its atom is bonded to the surface. A bond here is a distance within about 0.4 Å of the sum of two covalent radii.", "scale": "The calculation gives only differences, so each functional is made to match one measured line of each element, which no shift depends on: O 1s at 539.9 eV in H2O gas (as given by Ozaki et al., 2016); C 1s at 290.84 eV in CH4 gas (as given by Wang and Chong, 2025); Ga 2p3/2 at 1116.4 eV from the Fermi level in gallium (as given by the X-Ray Data Booklet), with HSE06 made to match r²SCAN on GaMe3 gas instead; As 3d5/2 at 41.7 eV from the Fermi level in arsenic (as given by the X-Ray Data Booklet), with HSE06 made to match r²SCAN on AsH3 gas instead. ", "known_errors": "Our lab check was on bare and ended faces of Si, Ge, diamond and SiC, small organic molecules on Si and Ge, and bare III–V faces. r²SCAN missed 31 measured shifts between two lines of one element in one sample by 0.12 eV on average, or 25% of their mean size (HSE06 by 0.12 eV and PBEsol by 0.14 eV), and by 0.6 at most, and had the right sign in 24 of the 25 of 0.2 eV or more. It missed 6 distances between lines of unlike elements by 0.17 eV on average, or 0.06% (HSE06 by 0.16 eV and PBEsol by 0.24 eV), and by 0.3 at most. In a change of those from one species or surface to another it missed by 0.23 eV, or 25% of the changes' mean size. That met our own marks. It had no case like this one, with such a species on this sort of substrate, so these values' errors may be larger. The scale of Ga and As is set in a metallic crystal, and carries over to other materials less well. On such scales r²SCAN's binding energies of gases were off from measurements by -0.1 to +0.1 eV for Sn, -1.2 to -0.3 eV for Ti, -1.1 to -0.3 eV for Cr, +0.3 to +0.4 eV for Fe and +0.2 to +0.9 eV for Co (at most 0.3%), and no other element was tested. A distance between such a line and another element's has that error too, and shifts between like compounds should be surer. On the molecules by which we chose the PAW files, r²SCAN's shifts differed on average from those of all-electron PySCF, whose whole core relaxes, by 0.03 eV for O (2%; 8 molecules; 0.05 eV in the final-state part alone), 0.05 eV for C (1%; 10 molecules; 0.03 eV in the final-state part alone), 0.04 eV for Ga (2%; 4 molecules; 0.29 eV in the final-state part alone) and 0.07 eV for As (3%; 3 molecules; 0.03 eV in the final-state part alone). In tests on a few insulators and semiconductors, a line moved by 0.03 eV on average and 0.16 at most with the holes twice as far apart, at the same coverage (21 holes, in PBEsol); by 0.03 eV on average and 0.10 at most with a thicker slab (9 holes, in PBEsol); by 0.01 eV on average and 0.08 at most with a finer k-mesh (15 holes, in PBEsol); by 0.03 eV on average and 0.13 at most with a cutoff of 600 eV and exact projectors (9 holes, in r²SCAN). Between our thin slabs of one compound, the distance of the substrate's own lines from each other varies by up to about 0.4 eV (0.7 in SrTiO₃). No shift of a surface species from a free molecule was checked against measurements, and such a one also has the error of the face's vacuum level. The lines are for this coverage, and include the field of the species in the other cells. In three PBEsol tests outside metals, a quarter of the coverage moved a line by 0.14 to 0.37 eV, or 14 to 27% of the species' change to the vacuum level. A line also depends on its structure: bonds 0.02 Å shorter moved one molecule's Hf 4f by 0.22 eV.", "substrate": {"about": "Its own lines are of a hole on one atom near the clean slab's middle, which is only 4 Å under its outermost atoms, moved by their initial-state shifts to the mean of that element's atoms there.", "binding_energy_eV": {"Ga 2p3/2": {"r²SCAN": 1121.82, "HSE06": 1121.84, "PBEsol": 1121.66}, "As 3d5/2": {"r²SCAN": 45.7, "HSE06": 45.74, "PBEsol": 45.76}}, "electronic_permittivity_in_the_slab's_middle_in_r²SCAN": 11.7, "change_of_the_vacuum_level_from_the_clean_face's_in_r²SCAN_eV": -1.16}, "lines": [{"line": "O 1s", "atom": "O1", "which_is": "O in Hacac, bonded to C, and to Ga of the surface", "atoms_like_it_with_itself": 1, "bond_lengths_ang": {"C": [1.28], "surface Ga": [2.04]}, "hydrogen_bonds": ["accepted from O, 1.64 Å from the H"], "height_over_the_clean_face's_outermost_heavy_atom_ang": 1.2, "doubt": "Its energy was slow to settle, probably as electrons drifted into a level that the hole pulls down. So every functional's value may include some or all of that transfer, and a measured line may be split, or lie higher. ", "binding_energy_eV": {"r²SCAN": 537.51, "HSE06": 537.47, "PBEsol": 537.54}, "shifts": [{"from": "free Hacac's O bonded to C", "eV": {"r²SCAN": 0.29, "HSE06": 0.28, "PBEsol": 0.21}, "initial-state_part_in_r²SCAN_eV": 2.21, "final-state_part_in_r²SCAN_eV": -1.92}], "in_r²SCAN": {"bader_charge_without_and_with_the_hole_e": [-1.24, -0.77], "species'_gain_of_bader_electrons_with_the_hole": 0.22, "correction_for_the_hole's_images_already_included_eV": 2.51}}, {"line": "C 1s", "atom": "C2", "which_is": "C in Hacac, bonded to O and 2 C", "atoms_like_it_with_itself": 2, "bond_lengths_ang": {"O": [1.31], "C": [1.38, 1.48]}, "height_over_the_clean_face's_outermost_heavy_atom_ang": 3.0, "doubt": "Its energy was slow to settle, probably as electrons drifted into a level that the hole pulls down. So every functional's value may include some or all of that transfer, and a measured line may be split, or lie higher. ", "binding_energy_eV": {"r²SCAN": 291.89, "HSE06": 292.22, "PBEsol": 291.72}, "shifts": [{"from": "free Hacac's C bonded to O and 2 C (the mean of 2 such atoms, at 292.87 eV in r²SCAN)", "eV": {"r²SCAN": -0.98, "HSE06": -0.83, "PBEsol": -1.13}, "initial-state_part_in_r²SCAN_eV": 1.67, "final-state_part_in_r²SCAN_eV": -2.65}], "in_r²SCAN": {"bader_charge_without_and_with_the_hole_e": [0.54, -0.5], "species'_gain_of_bader_electrons_with_the_hole": 0.63, "correction_for_the_hole's_images_already_included_eV": 2.33}}, {"line": "O 1s", "atom": "O3", "which_is": "O in Hacac, bonded to H and C", "atoms_like_it_with_itself": 1, "bond_lengths_ang": {"H": [1.0], "C": [1.31]}, "hydrogen_bonds": ["donated to O, 1.64 Å from the H"], "height_over_the_clean_face's_outermost_heavy_atom_ang": 2.2, "doubt": "Its energy was slow to settle, probably as electrons drifted into a level that the hole pulls down. So every functional's value may include some or all of that transfer, and a measured line may be split, or lie higher. ", "binding_energy_eV": {"r²SCAN": 538.73, "HSE06": 538.77, "PBEsol": 538.66}, "shifts": [{"from": "free Hacac's O bonded to H and C", "eV": {"r²SCAN": 0.05, "HSE06": 0.11, "PBEsol": -0.06}, "initial-state_part_in_r²SCAN_eV": 1.74, "final-state_part_in_r²SCAN_eV": -1.69}], "in_r²SCAN": {"bader_charge_without_and_with_the_hole_e": [-1.21, -0.75], "species'_gain_of_bader_electrons_with_the_hole": 0.27, "correction_for_the_hole's_images_already_included_eV": 2.55}}, {"line": "C 1s", "atom": "C4", "which_is": "C in Hacac, bonded to 3 H and C", "atoms_like_it_with_itself": 2, "bond_lengths_ang": {"H": [1.09, 1.09, 1.09], "C": [1.49]}, "height_over_the_clean_face's_outermost_heavy_atom_ang": 2.3, "binding_energy_eV": {"r²SCAN": 290.44, "HSE06": 290.49, "PBEsol": 290.35}, "shifts": [{"from": "free Hacac's C bonded to 3 H and C (the one at 290.88 eV in r²SCAN, 1.50 Å from its heavy neighbour)", "eV": {"r²SCAN": -0.44, "HSE06": -0.45, "PBEsol": -0.54}, "initial-state_part_in_r²SCAN_eV": 1.21, "final-state_part_in_r²SCAN_eV": -1.65}], "in_r²SCAN": {"bader_charge_without_and_with_the_hole_e": [0.08, -1.16], "species'_gain_of_bader_electrons_with_the_hole": 0.16, "range_of_the_like_atoms'_initial-state_shifts_from_this_one_eV": [0.0, 0.25], "correction_for_the_hole's_images_already_included_eV": 2.59}}, {"line": "C 1s", "atom": "C5", "which_is": "C in Hacac, bonded to H and 2 C", "atoms_like_it_with_itself": 1, "bond_lengths_ang": {"H": [1.08], "C": [1.38, 1.41]}, "height_over_the_clean_face's_outermost_heavy_atom_ang": 3.1, "doubt": "Its energy was slow to settle, probably as electrons drifted into a level that the hole pulls down. So every functional's value may include some or all of that transfer, and a measured line may be split, or lie higher. ", "binding_energy_eV": {"r²SCAN": 290.05, "HSE06": 290.12, "PBEsol": 290.07}, "shifts": [{"from": "free Hacac's C bonded to H and 2 C", "eV": {"r²SCAN": -0.09, "HSE06": -0.04, "PBEsol": -0.17}, "initial-state_part_in_r²SCAN_eV": 1.51, "final-state_part_in_r²SCAN_eV": -1.6}], "in_r²SCAN": {"bader_charge_without_and_with_the_hole_e": [0.15, -1.25], "species'_gain_of_bader_electrons_with_the_hole": 0.28, "correction_for_the_hole's_images_already_included_eV": 2.66}}, {"line": "Ga 2p3/2", "atom": "Ga6", "which_is": "surface Ga bonded to 3 As, and to O of the species", "atoms_like_it_with_itself": 1, "bond_lengths_ang": {"As": [2.44, 2.45, 2.45], "species O": [2.04]}, "height_over_the_clean_face's_outermost_heavy_atom_ang": -0.4, "binding_energy_eV": {"r²SCAN": 1122.02, "HSE06": 1122.04, "PBEsol": 1121.84}, "shifts": [{"from": "the substrate's own line", "eV": {"r²SCAN": 0.2, "HSE06": 0.21, "PBEsol": 0.18}, "initial-state_part_in_r²SCAN_eV": -0.18, "final-state_part_in_r²SCAN_eV": 0.38}], "in_r²SCAN": {"bader_charge_without_and_with_the_hole_e": [0.87, 0.85], "correction_for_the_hole's_images_already_included_eV": 2.18}}], "agreement_of_the_functionals": {"shifts_whose_sign_they_agree_on": 4, "shifts_whose_sign_they_disagree_on": 0, "other_shifts_within_0.1_eV_of_zero_in_one_or_more": 2, "their_mean_span": "0.13 eV, or 39% of the shifts' mean size"}, "clean_face's_top_atoms'_binding_energies_in_r²SCAN_eV": ["Ga bonded to 3 As, 0.7 Å deep: 1122.11"], "structure": {"about": "In Å, with z along the outward normal. The atoms with lines are numbered, and the rest of the species and the slab's nearest atoms follow.", "cell_ang": [[11.98, 0.0, 0.0], [0.0, 11.295, 0.0], [0.0, 0.0, 24.0]], "atoms": ["O1 0.00 0.00 0.00", "C2 -1.56 -1.35 1.84", "O3 -2.25 -0.65 0.97", "C4 2.06 -0.44 1.13", "C5 -0.18 -1.33 1.89", "Ga6 0.38 1.16 -1.64", "C -2.40 -2.15 2.76", "C 0.59 -0.59 0.97", "H -2.95 -2.89 2.16", "H -3.15 -1.52 3.23", "H -1.81 -2.66 3.51", "H 0.32 -1.89 2.66", "H 2.28 0.60 1.41", "H 2.45 -1.11 1.90", "H 2.56 -0.64 0.18", "H -1.58 -0.22 0.36", "As 2.39 2.48 -1.20", "As 0.38 -0.54 -3.40", "As -1.63 2.51 -1.23", "As 2.37 -3.26 -1.23", "Ga 4.37 1.29 -1.88", "Ga -3.60 1.29 -1.87", "As -1.61 -3.25 -1.23"]}, "run_times": ["the ground state of a slab in VASP, in PBEsol and then r²SCAN, with its answer to a field (75 atoms): 875 s on 16 vCPUs (Intel Xeon).", "the ground state of a slab in VASP, in PBEsol and then r²SCAN and then HSE06 (75 atoms): 1,160 s on 16 vCPUs (AMD EPYC).", "a core hole of a slab in VASP, in PBEsol and then r²SCAN, 6 runs (75 atoms): 509 to 851 s each on 16 vCPUs (AMD EPYC, Intel Xeon).", "a core hole of a slab in VASP, in PBEsol and then r²SCAN and then HSE06, 6 runs (75 atoms): 922 to 1,185 s each on 16 vCPUs (AMD EPYC, Intel Xeon)."]}